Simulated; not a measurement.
{"formula": "Pd8In2Se", "space_group": "P4/mmm", "property": "surface energy and work function", "of": {"face": "(0 0 1)", "termination": "half a plane of Se, with 2 Pd at 1.56 Å beneath it as cut"}, "method": {"name": "r²SCAN on a slab", "program": "dft", "known_error": "In our r²SCAN tests, work functions were 0.2 eV too low on average and up to 0.7 (37 faces of 16 crystals), and five elements' mean surface energies within 21% of measurement; compounds' are untested."}, "notes": ["The surface stress is rough: in our test on one face of a metal, it went from 0.8 to 1.9 N/m with the mesh and the thickness.", "The cut leaves half of one plane on each side, and a face that ends in a whole plane can have very different values.", "The cut breaks 24.6 Pd–Se (2.55 Å) and 12.3 Pd–Pd (3.12 Å) bonds per nm², for the two new faces together.", "The slab is bare and stoichiometric. A learned potential (PET-OMat) chose its cut and starting positions, from which r²SCAN relaxed it. A reconstruction may have been missed, and no other thickness was tried."], "structure": {"cell": {"a": 4.031, "c": 11.032}, "sites": [["Pd", "2e", 0, 0.5, 0.5], ["Pd", "2g", 0, 0, 0.3204], ["Pd", "4i", 0, 0.5, 0.1414], ["In", "2h", 0.5, 0.5, 0.3232], ["Se", "1a", 0, 0, 0]], "relaxed_in": "r²SCAN", "starting_structure": "a calculated one from the Materials Project", "slab": {"atoms": 22, "thickness_A": 11.0, "surface_cell": {"a": 5.7, "b": 5.7, "gamma": 90.0}}}, "values": {"surface_energy_J_per_m2": 0.91, "work_function_eV": 5.22, "tensile_surface_stress_averaged_over_directions_N_per_m": 1.2, "outer_atoms_move_out_from_slab_middle_A": {"Se": -0.27}}, "ground_state": {"method": "r²SCAN", "program": "dft", "energy_above_hull_meV_per_atom": 0, "magnetic_order": "none"}, "run_times": {"this_property": ["The learned potential PET-OMat, first guess at the structure, which DFT may not use (11 atoms): 11 s on 4 vCPUs (AMD EPYC).", "The learned potential PET-OMat, screening and relaxations of candidate slabs, 3 runs (at most 112 atoms): from 28 s (1 face) to 5.3 min (13 faces) on 16 vCPUs (AMD EPYC), summing to 7.4 min.", "r²SCAN relaxation in a fixed cell, 4 runs (cell with vacuum, 4 steps): from 16 s (22 atoms, 49 k-points) to 1.9 min (66 atoms, 20 k-points) on 16 vCPUs (AMD EPYC), summing to 4.1 min.", "r²SCAN single point, 8 runs: from 17 s (11 atoms, 1,190 k-points) to 83 s (66 atoms, 35 k-points, cell with vacuum) on 16 vCPUs (AMD EPYC), summing to 6.0 min.", "Together these used 4.7 vCPU-hours.", "These runs were for 4 cuts of its faces together."]}}